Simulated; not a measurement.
{"formula": "GeS2", "space_group": "I4_1/acd", "property": "relaxed structure and formation energy", "method": {"name": "r²SCAN+rVV10", "program": "dft", "known_error": "On compounds with a large volume per atom in our tests, it missed measured formation enthalpies by 0.06 eV per atom and volumes by 1.7% on average. Its competing phases and elements may have used any of our builds. Put on one zero, their energies agreed within 0.13 meV per atom in nine of ten, but about one magnetic run in fifty ended in another state."}, "notes": ["A learned potential took the relaxation's first steps, and DFT finished it. No distortion of lower symmetry was looked for, except any that an order of spins or orbitals brings, so the crystal may be unstable against one.", "The hull is built from a list of measured and predicted phases of these elements, in the same method. Most of those were relaxed by a learned potential and then loosely by DFT, which in a few left the potential's cell as it was.", "A label such as S1 counts that element's sites, in the structure's order.", "The formation energy is relative to diamond Ge and orthorhombic S₈.", "The gap in r²SCAN+rVV10 is typically 20 to 30% too narrow, by our tests."], "structure": {"origin_choice": 2, "cell": {"a": 11.046, "c": 18.837}, "sites": [["Ge", "32g", 0.0943, 0.1247, 0.3109], ["S", "16d", 0, 0.25, 0.0137], ["S", "16e", 0.2125, 0, 0.25], ["S", "32g", 0.0307, 0.0136, 0.8759]], "relaxed_in": "r²SCAN+rVV10", "before_relaxation": {"source": "a calculated one from the Materials Project", "space_group": "I4_1/acd", "origin_choice": 2, "cell": {"a": 11.275, "c": 19.197}, "sites": [["Ge", "32g", 0.0923, 0.1248, 0.3111], ["S", "16d", 0, 0.25, 0.0128], ["S", "16e", 0.2079, 0, 0.25], ["S", "32g", 0.0335, 0.0163, 0.8755]]}}, "values": {"formation_energy_eV_per_atom": -0.397, "energy_above_hull_meV_per_atom": 0, "cohesive_energy_eV_per_atom": 3.8, "band_gap_eV": 2.55, "gap_is_direct": false, "least_direct_gap_eV": 2.56, "density_g_per_cm3": 3.16, "volume_Å3_per_atom": 23.94, "magnetic_order": "none", "dimensions_of_bonding": 3, "is_polar": false, "nearest_neighbours_Å": {"Ge–S": 2.22}, "neighbours": {"Ge": "4 S (2 at 2.22 and 2 at 2.23 Å) [GeS₄ tetrahedron, angles 99 to 114°]", "S1": "2 Ge at 2.23 Å (102° apart)", "S2": "2 Ge at 2.22 Å (108° apart)", "S3": "2 Ge at 2.22 and 2.23 Å (101° apart)"}, "shortest_distances_of_other_pairs_Å": {"Ge–Ge": 3.44}, "lowest_mixture_of_other_formulas": [{"formula": "Ge2S5", "space_group": "P-1", "share_of_atoms": 0.778, "formation_energy_eV_per_atom": -0.282, "structure_is_from": "the Materials Project"}, {"formula": "GeS", "space_group": "Pnma", "share_of_atoms": 0.222, "formation_energy_eV_per_atom": -0.28, "structure_is_from": "the Materials Project"}], "energy_above_that_mixture_meV_per_atom": -115}, "measured": ["Measured on GeS2 (phase not stated): band gap 3.4 eV.", "Measured on GeS2 (phase not stated): cohesive energy 3.63 eV per atom (heats of formation).", "Measured on GeS2 (phase not stated): density 2.9 g/cm³.", "Measured on GeS2 (β (low-temperature form)): density 2.99 g/cm³.", "Measured on GeS2 (orthorhombic, Fdd2): density 2.94 g/cm³ (287 K).", "Measured on GeS2 (P21/c): formation enthalpy -125 kJ/mol, or -0.431 eV per atom (at 298 K, by fluorine bomb calorimetry).", "Measured on GeS2 (P21/c): formation enthalpy -125 kJ/mol (at 298 K, by fluorine bomb calorimetry).", "Measured on GeS2 (amorphous): optical gap 3.15 eV.", "Measured on GeS2 (I-42d): volume 22.88 Å³/atom (diffraction)."], "notes_on_the_results": {"notes": ["Through its 4 S, Ge shares corners with 4 Ge (Ge–S–Ge 101 to 108°).", "Another structure of this formula, a measured one (COD 1528803) in space group I-42d, lies 2 meV per atom below the crystal, which counts as a tie, and its volume is about 2% smaller.", "The relaxed crystal is itself among the listed phases, one from the Materials Project, and the Materials Project or the COD lists a sample in its space group.", "No moments survive from a start with parallel spins.", "The band gap is indirect, from Γ to a point near k = (0, 0, 0.33). At their nearest, the two edges' k-points lie 0.11 Å⁻¹ apart. The least direct gap lies at a point near k = (0, 0, 0.22). Here k is in the reciprocal axes of the conventional cell."]}, "run_times": {"relaxation_and_ground_state": ["The learned potential PET-MAD, first guess at the structure, which DFT may not use (48 atoms): 17 s on 4 vCPUs (AMD EPYC).", "r²SCAN+rVV10 single point, 2 runs (48 atoms): 14 s (32 k-points) and 16 s (2×2×2 k-mesh, spin-polarised) on 16 vCPUs (AMD EPYC).", "r²SCAN+rVV10 relaxation (48 atoms, 2×2×2 k-mesh, 6 steps): 20 s on 16 vCPUs (AMD EPYC).", "r²SCAN+rVV10 single point with band energies, 3 runs (48 atoms, 2×2×2 k-mesh): from 14 s (bands at 6 k-points) to 32 s (bands at 31 k-points) on 16 vCPUs (AMD EPYC), summing to 76 s.", "Together these used 35 vCPU-minutes."]}}